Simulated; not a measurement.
{"formula": "CuMnFeO4", "space_group": "P4_122", "property": "orbital make-up of the electronic states", "method": {"name": "r²SCAN+U (U = 3 eV on Cu, 1.7 eV on Mn and 2.5 eV on Fe), with Löwdin's projections of the states", "program": "our DFT code", "known_error": "In our tests on eleven compounds of Cr to Ni, VASP's U, which acts on other orbitals than our DFT code's, gave the d states 1 to 9 points more of the valence edge, in one made the lowest empty state another band's, and moved the d states' centre up by up to 0.4 eV and the anion's p down by up to 0.6 in the five where those were compared, while another choice of orbitals often changes a share by 10 to 60% of itself."}, "notes": ["Our DFT code projects the states on free atoms' orbitals, made orthogonal by Löwdin's method, and our own script averages over energy, so counts and shares are approximate.", "A shell's centre is the mean energy of the middle 80% of its filled states, over all its element's atoms, and its marks are the means around their 10% and 90% points. Its count includes its share of the bonds, so a formally empty shell has one too.", "What a shell has below the lowest energy that is counted, as in the 2s bands of N, O and F, is left out, so its count can be short.", "Energies are from the valence-band top, and states are counted down to −12 eV. A shell may have gaps between its marks, so its centre is a mean and needn't be a level. Weight in a distant band can pull a mark far out, and the centre too.", "The U lowers the filled states of the shell that it acts on and raises the empty ones, so these figures depend on its size.", "The shares of the highest filled and the lowest empty state are means over any states that are degenerate with them. Those within 0.3 eV can differ, since a flatter band nearby can outweigh that state.", "The rest of the states lies in shells that aren't named, such as most elements' outer s, or in no orbital, as between the atoms. Most metals' empty p shells aren't projected on, so their neighbours' counts and shares take in part of that weight.", "The remaining notes are on the crystal's structure and ground state.", "In our tests on oxides, the gap in r²SCAN with a U missed measured ones by 0.5 eV on average, and was about as often too wide as too narrow.", "r²SCAN+U can choose the wrong magnetic order, or give one to a crystal that really has none."], "structure": {"cell": {"a": 5.927, "c": 8.349}, "sites": [["Cu", "4c", 0.2535, 0.2535, 0.375], ["Mn", "4a", 0, 0.244, 0], ["Fe", "4b", 0.5, 0.2444, 0], ["O", "8d", 0.0198, 0.238, 0.7692], ["O", "8d", 0.2377, 0.4627, 0.9921]], "relaxed_in": "r²SCAN+U (U = 3 eV on Cu, 1.7 eV on Mn and 2.5 eV on Fe)", "starting_structure": "a calculated one from the Open Quantum Materials Database"}, "values": {"filled_shells": {"Cu 3d": {"electrons_per_atom": 9.7, "centre_eV": -1.39, "lower_mark_eV": -4.0, "upper_mark_eV": -0.5}, "Mn 3d": {"electrons_per_atom": 4.8, "centre_eV": -5.14, "lower_mark_eV": -7.3, "upper_mark_eV": -2.4}, "Fe 3d": {"electrons_per_atom": 5.7, "centre_eV": -6.84, "lower_mark_eV": -8.2, "upper_mark_eV": -2.9}, "O 2p": {"electrons_per_atom": 5.1, "centre_eV": -4.63, "lower_mark_eV": -7.1, "upper_mark_eV": -1.9}}, "shares_within_0.3_eV_of_the_valence_band_top_percent": {"Cu 3d": 67, "O 2p": 26, "Fe 3d": 2, "Mn 3d": 2, "the rest": 3}, "shares_within_0.3_eV_of_the_conduction_band_bottom_percent": {"Mn 3d": 36, "O 2p": 27, "Fe 3d": 22, "Cu 3d": 8, "the rest": 7}, "shares_of_the_highest_filled_state_percent": {"Cu 3d": 67, "O 2p": 30, "the rest": 2}, "shares_of_the_lowest_empty_state_percent": {"Mn 3d": 41, "O 2p": 24, "Fe 3d": 18, "Cu 3d": 7, "the rest": 9}, "other_spins_edge_below_the_valence_band_top_eV": 0.39, "other_spins_edge_above_the_conduction_band_bottom_eV": 1.34, "top_and_bottom_have_opposite_spins": false}, "ground_state": {"method": "r²SCAN+U", "program": "our DFT code", "energy_above_hull_meV_per_atom": 37, "magnetic_order": "ferrimagnetic"}, "run_times": {"this_property": ["Our DFT code, r²SCAN+U single point with density of states (28 atoms, 100 k-points, 700-point k-mesh for the density of states, spin-polarised): 2.9 min on 16 vCPUs (AMD EPYC)."]}}